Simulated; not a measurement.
{"step": "HI* → H* + I*", "covered_by": "cod*, 2 in the cell, or 1.3 a nm²", "abbreviations": {"cod": "1,5-cyclooctadiene, C8H12"}, "face": "Ru(0001)", "about": "Part of a network of reactions for the thermal atomic layer deposition of Ru on itself. The slab was cut from the crystal at rev-vdW-DF2's lattice (a = 2.711, c = 4.276 Å), and is 6.4 Å thick, with its lowest 50% of atoms held. In rev-vdW-DF2's tests of this slab with Cl, CO and an adatom, a finer k-mesh than the energies' moved an energy of adsorption by up to 0.01 eV (0.5%), a wider cell (where the site was the same) by 0.01 eV (0.6%), and more held layers by 0.07 eV (3.3%), where the percentages are of those energies' mean size.", "method": "Plane-wave PAW DFT in our DFT code. rev-vdW-DF2 made the structures and vibrations, from starts that learned potentials proposed, and r²SCAN+rVV10, optB88-vdW and RPBE are single points on those structures. optB88-vdW is close kin to rev-vdW-DF2, so their agreement shows little. RPBE has no dispersion, so it binds large fragments too weakly, to the slab and to each other. A star marks what is adsorbed. Energies are electronic, with no zero-point energy unless they say so. PET-MAD ran with D3 dispersion. The slab is Ru100, with its lowest 50 atoms held, in a cell of 1.59 nm² by 25 Å, with a dipole correction. Its k-mesh is 2×2 shifted for structures and 3×3 shifted for energies, which are extrapolated from a Gaussian smearing of 0.2 eV. Each energy had a search for lower electronic states. rev-vdW-DF2's also tested for a magnet, and the other methods have spin only where it found one. In a bond or a structure the slab's atoms are marked (s) and the layer's (l), and z is from the slab's highest atom under the layer alone. Atoms count as bonded within 1.22 times the sum of their covalent radii plus 0.1 Å, and hollows of different stacking aren't told apart. Wavenumbers are with the slab held still, so by the reduced mass the stretch of a bond to one of its atoms is too low, by up to about half where that atom is much the lighter. The layer is held still too, so the stretch of a heavy atom's bond to one of its light atoms can be several times too low. The layer's copies are spectators, and whatever the equation names is added to them. Every structure has that same count, which stay whole on the slab but are arranged anew, and its energy is taken against the layer alone, as its own search arranged it, which needn't be the lowest way. What is added can squeeze the spectators into the rest of a small cell, which can cost more than on a wide face at this coverage. Only a metal atom that is added, bare or in a complex, may bond to spectators, and not if one of its ligands is their like. Any other bond to one counts as another species, and so as another step. Whether such a layer would form, or last at a process's temperature, isn't tested here. Each reactant and product is at its lowest found, in a cell of its own with the whole layer.", "the_layer_alone_in_rev-vdW-DF2": {"copies_by_their_bonds": {"C to 2 Ru (×4); H to 1 Ru (×4)": 1, "C to 1 Ru (×4); H to 1 Ru (×2)": 1}}, "search": "The learned potential PET-MAD began 18 scans and 40 guesses with the bonds half made, tried tops in 112 further arrangements of the spectators, and refined the lowest. DFT tried 3 of its lowest paths, and a lower one may exist. Moves between sites, of the spectators too, are taken to be faster than the step.", "known_errors": ["Against 15 barriers of small molecules on Ru, Rh, Ir and NiAl, derived from measurements (three are those of functionals that match molecular beams, one of them RPBE), the mean absolute error was 0.41 eV (46% of the mean size) in rev-vdW-DF2, 0.50 (55%) in r²SCAN+rVV10, 0.35 (39%) in optB88-vdW and 0.16 (18%) in RPBE. On average rev-vdW-DF2 put the 7 from the gas 0.56 eV (77%) too low, the 5 splittings on the surface 0.29 eV (31%) too low and the 3 recombinations 0.28 eV (22%) too high. In rev-vdW-DF2, 29 differences between them of over 0.2 eV (0.87 on average) were 58% off, and 86% had the right sign. So rev-vdW-DF2 missed our pass mark (0.2 eV and 25%, with differences under 50% off and 85% right in sign). RPBE met it. Trends between faces are barely tested. No measured case had a halogen, a precursor or a large ligand, or was on Mo or a silicide.", "That check is of clean faces. Among spectators only two values were checked, water's binding among O on Ru and CO's barrier to burning among O on Rh (with 0.44 of a layer, against the measured 0.5), and the mean absolute error was 0.18 eV (20% of the mean size) in rev-vdW-DF2, 0.33 (37%) in r²SCAN+rVV10, 0.18 (21%) in optB88-vdW and 0.27 (30%) in RPBE. These are too few for a pass.", "A lower arrangement may exist. A fragment that is no step's reactant has seldom had such a start.", "Of 161 random states and tops on covered faces, a search twice as long from another seed found one lower by over 0.1 eV for 29 (18%), by 1.12 eV at most, and only a higher one for 25. It found one for 1 of the 2 that had none.", "In 14 random cases with no spin in the narrower cells, VASP's r²SCAN+rVV10 gave the saddles' heights over their two ends within 0.008 eV of this program's on average (1.0% of their mean size), and 0.04 eV at worst."], "outcome": "The top is a saddle that was converged on DFT's forces, with a negative curvature along its mode. DFT relaxations from its two sides gave the structures before and after it. Those could stop at 0.05 eV/Å, so either may be a shelf and no true minimum. The saddle's mode hardly changes the reacting I–H distance, so it's mainly another motion, such as a turn, a slide or an approach to the slab.", "top_above_the_reactants_eV": {"covered": {"rev-vdW-DF2": 0.18, "r²SCAN+rVV10": 0.21, "optB88-vdW": 0.22, "RPBE": 0.05, "range": "0.17 eV, 103% of their mean size (0.04 eV without RPBE)"}}, "top_above_the_free_molecule_eV": {"covered": {"rev-vdW-DF2": -0.57, "r²SCAN+rVV10": -0.65, "optB88-vdW": -0.5, "RPBE": 0.05, "range": "0.70 eV, 158% of their mean size (0.15 eV without RPBE)", "signs": "differ, but only by RPBE's"}}, "top_above_the_products_eV": {"covered": {"rev-vdW-DF2": 2.55, "r²SCAN+rVV10": 2.81, "optB88-vdW": 2.56, "RPBE": 2.33, "range": "0.48 eV, 19% of their mean size (0.26 eV without RPBE)"}}, "reaction_energy_eV": {"covered": {"rev-vdW-DF2": -2.38, "r²SCAN+rVV10": -2.6, "optB88-vdW": -2.34, "RPBE": -2.28, "range": "0.32 eV, 13% of their mean size (0.26 eV without RPBE)", "signs": "agree"}, "clean": {"rev-vdW-DF2": -2.42, "r²SCAN+rVV10": -2.64, "optB88-vdW": -2.32, "RPBE": -2.24}}, "rates": {"about": "By transition-state theory, at kT/h over the highest in free energy of the top and the two sides, with no tunnelling, diffusion or count of equivalent paths. Where two fragments meet, a constant is per site, and is to be multiplied by both coverages. The adsorbate's atoms vibrate harmonically on a rigid slab, with imaginary modes and those under 50 cm⁻¹ raised to that, which understates the entropy of what is loosely bound. They leave out the layer's own vibrations and the entropy of its arrangements.", "°C": [200, 300, 400], "forward": {"rev-vdW-DF2_zero_point_change_to_the_top_eV": -0.01, "rev-vdW-DF2_prefactor_over_the_top_at_300_°C_per_s": "1.1e+13", "log10_rate_constant_per_s": {"rev-vdW-DF2": [11.2, 11.5, 11.8], "r²SCAN+rVV10": [10.9, 11.3, 11.6], "optB88-vdW": [10.8, 11.2, 11.5], "RPBE": [12.5, 12.7, 12.8], "range": [1.7, 1.5, 1.3], "range_without_RPBE": [0.4, 0.3, 0.3]}}, "backward": {"rev-vdW-DF2_zero_point_change_to_the_top_eV": -0.05, "rev-vdW-DF2_prefactor_over_the_top_at_300_°C_per_s": "4.3e+13", "log10_rate_constant_per_s": {"rev-vdW-DF2": [-13.1, -8.4, -5.0], "r²SCAN+rVV10": [-15.8, -10.6, -6.9], "optB88-vdW": [-13.2, -8.4, -5.1], "RPBE": [-10.7, -6.4, -3.3], "range": [5.1, 4.2, 3.6], "range_without_RPBE": [2.7, 2.2, 1.9]}}, "from_the_gas": {"about": "Of an ideal gas that is trapped at every collision, and then either leaves or takes this step, on 15 sites a nm². It assumes a free way to where the path begins, which may be a ready hole in the layer, so the real chance may be orders of magnitude lower.", "collisions_per_site_and_s_at_10_Pa": [7100.0, 6500.0, 6000.0], "log10_chance_per_collision_if_the_way_in_is_free": {"rev-vdW-DF2": [0.0, 0.0, 0.0], "r²SCAN+rVV10": [0.0, 0.0, 0.0], "optB88-vdW": [0.0, 0.0, 0.0], "RPBE": [-2.7, -2.5, -2.3], "range": [2.7, 2.5, 2.3], "range_without_RPBE": [0.0, 0.0, 0.0]}}}, "in_rev-vdW-DF2": {"apart": {"HI*": "I to 3 Ru", "H*": "H to 3 Ru", "I*": "I to 3 Ru"}, "along_the_path": {"before": {"eV_against_the_top_on_the_structures_mesh": -0.06, "parting_I1–H2_Å": 1.72, "bonded": "I to 1 Ru"}, "top": {"eV_against_the_top_on_the_structures_mesh": 0.0, "parting_I1–H2_Å": 1.69, "bonded": "I to 1 Ru"}, "after": {"eV_against_the_top_on_the_structures_mesh": -2.46, "parting_I1–H2_Å": 4.83, "bonded": "I to 3 Ru; H to 3 Ru"}}, "at_the_top": {"bonds_to_the_slab_Å": {"I1–Ru(s)": [2.69]}, "own_bonds_Å": {"I1–H2": 1.69}, "bader_charge_e": 0.05, "bader_charges_e": {"I1": 0.11, "H2": -0.06}, "work_function_eV": {"the_layer_alone": 3.68, "with_it": 3.51}, "wavenumbers_cm-1": "150i 8 64 95 157 1700", "to_the_nearest_spectators_Å": ["I1–H(l) 4.14", "I1–H(l) 4.71"], "structure_Å": "I1 0.00 0.00 2.21; H2 -0.52 1.61 2.22; Ru(s) 0.27 -0.17 -0.45; H(l) -3.77 -1.71 2.12; H(l) 2.97 3.65 2.17"}}, "notes": ["Some of the clean face's values are from a cell of another width.", "The clean face's top is no saddle."], "doubts": ["The barrier to getting through the layer from the gas has no estimate here, and may be what limits this step.", "Some of these results are doubtful; see the notes after them."], "notes_on_the_results": {"doubts": ["In rev-vdW-DF2 2 of 3 starts of HI* on the clean face didn't stay as they were. The lowest of those became H* + I*, 2.30 eV below the given state, which may be short-lived."]}, "run_times": ["a search for a fragment's layers with the learned potential PET-MAD (260 atoms): 7,534 s on 16 vCPUs (AMD EPYC).", "anneals by molecular dynamics, and relaxations with a learned potential, and not DFT (140 atoms): 61 s on one shared H100.", "relaxations with a learned potential, and not DFT (140 atoms): 1 s on one shared H100.", "rev-vdW-DF2 relaxation of a slab in our DFT code, 5 runs (140 atoms): 147 to 499 s each on 16 vCPUs (AMD EPYC).", "rev-vdW-DF2 single point on a slab in our DFT code, with a search for lower electronic states, 2 runs (140 atoms): 154 to 1,228 s each on 16 vCPUs (AMD EPYC, Intel Xeon).", "a search for a fragment's poses with the learned potential PET-MAD (102 atoms): 327 s on 16 vCPUs (Intel Xeon).", "a search for a step's saddles with the learned potential PET-MAD, 2 runs (102 to 142 atoms): 1,459 to 2,276 s each on 16 vCPUs (AMD EPYC).", "a search for a fragment's poses among spectators with the learned potential PET-MAD (142 atoms): 401 s on 16 vCPUs (AMD EPYC).", "rev-vdW-DF2 search for a saddle and its ends in our DFT code, with the learned potential PET-MAD choosing the steps (142 atoms): 13,378 s on 16 vCPUs (Intel Xeon).", "r²SCAN+rVV10 single point on a slab in our DFT code, with a search for lower electronic states, 2 runs (140 to 142 atoms): 619 to 1,538 s each on 16 vCPUs (AMD EPYC, Intel Xeon).", "optB88-vdW single point on a slab in our DFT code, with a search for lower electronic states, 2 runs (140 to 142 atoms): 165 to 226 s each on 16 vCPUs (AMD EPYC).", "RPBE single point on a slab in our DFT code, with a search for lower electronic states, 2 runs (140 to 142 atoms): 106 to 124 s each on 16 vCPUs (AMD EPYC).", "a run of our DFT code that needed more memory (142 atoms): 657 s on 16 vCPUs (Intel Xeon).", "rev-vdW-DF2 single point on a slab in our DFT code, with a search for lower electronic states (142 atoms): 477 s on 32 vCPUs (AMD EPYC).", "rev-vdW-DF2 force constants of an adsorbate by finite differences in our DFT code (142 atoms): 763 s on 16 vCPUs (Intel Xeon)."]}